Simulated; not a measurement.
{"material": "amorphous SiO₂/largely crystalline HfO₂ with an oxide layer of 75% Dy and 25% Rb", "family": "dipole layers between amorphous silica and largely crystalline hafnia", "design": {"dopant": "Rb", "codopant": "Dy", "share": 75}, "added_cations_1e14_per_cm2": {"Dy": 5.44, "Rb": 1.81}, "method": "Learned potentials made this structure. NEP89 quenched the two films, and PET-MAD relaxed them, and then, with every mass set to 25 u, melted the middle of the stack at 5000 K, held it at 3200 K for 4.5 ps, cooled it to 1400 K in 9 ps and then to 100 K, and relaxed it. r²SCAN in our DFT code at 500 eV (PAW, Γ point, dipole correction) then relaxed it for up to 12 steps, towards 0.12 eV/Å. Atoms tagged 0 stayed where the potentials put them, and those tagged 2 moved as one body. The undoped stacks' and crystalline oxides' values were calculated beforehand in our DFT code, with the same PAW files. A threshold shift is the vacuum step of a blank, which is the same stack with a layer of HfO₂, less this stack's. The learned potential is poor for open 4f shells, so it melted Y in place of Dy, and only the DFT relaxation tells the two apart. There Dy is trivalent, with its 4f electrons held in the core, so their levels are left out of the gap.", "check_against_measurements": "This method missed its check: for six elements, differences between mean shifts were 0.32 V off, where 0.25 was allowed and predicting no change gives 0.44. That supports a large change's direction, and not its size. The other quantities are unchecked. Measured with Dy alone, in other stacks: about −0.25 V from a 1 nm cap, of which an unknown share reached the interface (Van Elshocht et al., Journal of Vacuum Science and Technology B 27, 209, 2009). No measured shift was compared for Rb.", "limits": "There is no silicon channel, gate metal or fixed charge, and the layer was put at the interface by hand. The potentials have no explicit long-range electrostatics. PET-MAD's energies favour large dipoles more than r²SCAN's do, so it probably exaggerates differences between layers. The slab's free faces can set its gap. The melt's height is fixed by an assumed volume for each oxide, which the added thickness mostly repeats.", "note": "This is one small glass. Its step scatters from glass to glass by 0.6 to 1.2 V, depending on the layer, so only the mean of many is a prediction. A state's shares are as our DFT code divides it among the atoms, and another division would give other shares.", "caution": "Some of these results are doubtful; see the notes after them.", "zero_of_the_shifts": "The blank only adds HfO₂ to HfO₂, which should shift nothing, yet its vacuum step lies 0.26 ± 0.05 V from that of the stack with no layer, for an unknown cause. So the zero of these shifts is unsure by about that much, and those from the blank were mostly more negative than the measured ones.", "threshold_shift_of_all_cells_V": {"mean": -0.789, "standard_error": 0.092, "cells": 127, "mean_from_the_stack_with_no_layer": -0.521}, "r2SCAN": {"vacuum_step_hafnia_less_silica_eV": -0.655, "slab_gap_eV": 4.491, "highest_filled_state_shares": {"O": 0.95, "Si": 0.0, "Hf": 0.04, "Dy": 0.0, "Rb": 0.0}, "lowest_empty_state_shares": {"O": 0.58, "Si": 0.11, "Hf": 0.14, "Dy": 0.14, "Rb": 0.03}, "threshold_shift_V": -0.311, "largest_force_left_eV_per_angstrom": 0.099, "dopants": {"Dy": {"effective_coordination_number": 5.1, "oxygen_bond_angstrom": 2.246, "share_of_its_oxygens_on_Si": 0.27, "share_of_its_oxygens_on_Hf": 0.73}, "Rb": {"effective_coordination_number": 6.48, "oxygen_bond_angstrom": 2.93, "share_of_its_oxygens_on_Si": 0.5, "share_of_its_oxygens_on_Hf": 0.67}}, "Si_O_Si_bridges": 43, "oxygens_on_one_Si": 10, "O_O_bonds": 0}, "HSE06_on_that_structure": {"vacuum_step_hafnia_less_silica_eV": -0.753, "slab_gap_eV": 5.538}, "structure_from_the_learned_potentials": {"cell_angstrom": [10.5, 10.5, 29.0], "elements": "O Si Si Si O O O Si O O O O O O O Si O O Si Si O O Si O O Si O O Si O Si O Si O Si O O O Si O O O O O Si Si O O O Si O O O O Si O O Si O O O O O Si O Si O Si Si Si O O O O Hf O O O Hf Hf O Hf O Hf Hf O O Hf O O O O Hf O O O O Hf Hf O O O Hf O O Hf O O O O Hf O Hf Hf O O Hf Hf Hf O O O O O O O O O Hf O O Hf Hf Hf Hf O O O O Hf O O O O Dy O Dy O Rb O O O O Dy O Rb Dy Dy O O Dy O", "tags": "000101011001010100111011011100010111100000010000100101010111101011000101121212111112222212121112122222221121222112121211212212111121221211222111111111111111111111", "positions_angstrom": [[7.743, 0.365, 5.434], [9.655, 6.299, 8.053], [7.18, 1.645, 6.309], [8.648, 6.554, 11.076], [1.966, 5.513, 5.636], [2.742, 3.827, 9.597], [10.245, 7.582, 7.268], [2.535, 9.479, 10.225], [1.407, 0.034, 10.749], [6.762, 8.245, 5.24], [7.498, 1.3, 7.887], [9.702, 9.933, 9.654], [8.402, 5.485, 7.402], [3.402, 4.814, 14.303], [0.429, 5.288, 7.974], [2.308, 2.419, 16.037], [3.124, 0.401, 6.661], [3.268, 7.054, 7.398], [3.837, 6.931, 10.879], [3.374, 3.961, 11.082], [7.269, 5.838, 11.425], [9.973, 4.476, 5.683], [4.342, 9.165, 12.558], [5.709, 9.901, 13.029], [5.882, 6.712, 7.227], [9.836, 4.525, 13.0], [8.59, 8.202, 11.47], [7.158, 10.096, 10.041], [1.796, 0.036, 7.53], [5.55, 1.588, 6.11], [4.544, 6.226, 7.985], [2.542, 7.906, 10.62], [3.195, 3.532, 8.077], [9.168, 6.661, 9.534], [8.985, 1.993, 11.585], [2.099, 2.462, 14.433], [9.872, 2.917, 12.561], [1.057, 1.199, 8.425], [6.973, 10.341, 8.436], [4.412, 6.795, 5.1], [4.245, 4.676, 7.603], [9.366, 8.758, 5.248], [4.045, 2.17, 8.186], [4.73, 7.685, 11.998], [7.913, 9.271, 5.829], [8.308, 4.665, 6.005], [7.144, 5.593, 5.201], [2.264, 9.379, 8.576], [4.837, 3.306, 11.282], [2.872, 6.86, 5.821], [5.365, 10.351, 8.078], [4.681, 6.626, 9.535], [7.734, 9.245, 7.477], [3.883, 10.026, 11.118], [6.051, 6.814, 5.615], [9.897, 1.94, 10.241], [7.751, 3.126, 5.979], [8.589, 9.674, 10.824], [3.785, 2.858, 16.527], [0.739, 4.689, 13.812], [8.482, 4.62, 13.861], [1.903, 3.441, 7.065], [9.831, 5.712, 11.866], [0.908, 4.65, 6.542], [2.338, 3.378, 12.159], [2.205, 3.923, 13.696], [0.64, 10.018, 6.559], [0.274, 8.526, 6.068], [4.538, 0.976, 7.228], [0.272, 0.683, 9.753], [1.712, 7.989, 5.43], [8.76, 0.366, 11.965], [8.699, 7.79, 19.684], [2.177, 5.812, 22.078], [9.851, 2.378, 19.717], [10.15, 2.317, 21.872], [7.194, 0.883, 16.02], [2.178, 9.313, 22.081], [4.824, 2.33, 19.81], [4.636, 5.828, 19.725], [5.862, 2.259, 18.078], [9.782, 5.857, 19.733], [0.668, 9.282, 18.213], [3.643, 9.311, 23.479], [6.308, 0.568, 22.377], [7.423, 2.319, 22.079], [4.895, 5.817, 21.895], [6.308, 7.566, 22.377], [3.287, 9.304, 18.006], [4.938, 0.565, 23.851], [3.504, 7.573, 19.836], [7.754, 4.068, 23.896], [10.018, 9.303, 19.866], [5.999, 4.115, 20.181], [0.749, 4.203, 20.212], [7.42, 9.318, 22.082], [1.958, 0.876, 16.481], [3.643, 2.311, 23.479], [8.9, 2.316, 23.46], [10.192, 7.567, 23.826], [7.752, 0.569, 23.894], [10.148, 5.816, 21.872], [3.642, 5.811, 23.477], [4.895, 9.317, 21.896], [0.685, 5.901, 18.26], [1.93, 0.398, 18.496], [2.495, 7.561, 23.895], [8.9, 0.465, 19.74], [2.495, 4.061, 23.895], [4.938, 7.563, 23.852], [1.063, 0.562, 22.36], [5.81, 5.982, 18.061], [2.02, 7.562, 18.362], [1.063, 4.061, 22.357], [3.575, 0.721, 19.618], [2.495, 0.561, 23.9], [7.228, 7.493, 18.282], [8.9, 5.815, 23.459], [1.851, 4.216, 18.483], [3.512, 3.89, 19.649], [10.194, 4.063, 23.828], [0.776, 7.563, 20.223], [10.191, 0.566, 23.827], [4.938, 4.065, 23.853], [6.005, 7.517, 20.198], [4.896, 2.318, 21.896], [6.036, 0.577, 20.247], [5.773, 2.332, 13.748], [4.708, 9.318, 19.692], [2.071, 7.696, 16.338], [2.178, 2.31, 22.081], [3.327, 9.131, 15.727], [1.062, 7.562, 22.357], [8.899, 9.316, 23.459], [5.58, 2.139, 15.761], [7.422, 5.817, 22.08], [6.058, 9.271, 18.235], [8.502, 5.884, 18.071], [7.753, 7.566, 23.894], [6.308, 4.067, 22.378], [10.148, 9.316, 21.872], [6.146, 4.123, 15.947], [0.898, 0.384, 20.291], [8.771, 4.101, 19.962], [6.578, 4.315, 12.82], [3.391, 5.535, 11.478], [5.674, 1.328, 11.862], [4.678, 0.183, 15.75], [10.027, 6.562, 15.733], [3.232, 5.78, 18.022], [8.71, 2.407, 18.032], [4.842, 7.837, 15.645], [7.852, 8.325, 16.595], [6.452, 9.415, 15.338], [3.201, 9.186, 13.68], [9.677, 2.043, 15.426], [7.277, 4.098, 18.196], [7.318, 0.635, 18.261], [1.39, 3.654, 16.583], [1.077, 2.261, 18.636], [4.42, 5.572, 16.105], [7.49, 2.59, 11.53]]}, "structure_after_r2SCAN": {"cell_angstrom": [10.5, 10.5, 29.0], "elements": "O Si Si Si O O O Si O O O O O O O Si O O Si Si O O Si O O Si O O Si O Si O Si O Si O O O Si O O O O O Si Si O O O Si O O O O Si O O Si O O O O O Si O Si O Si Si Si O O O O Hf O O O Hf Hf O Hf O Hf Hf O O Hf O O O O Hf O O O O Hf Hf O O O Hf O O Hf O O O O Hf O Hf Hf O O Hf Hf Hf O O O O O O O O O Hf O O Hf Hf Hf Hf O O O O Hf O O O O Dy O Dy O Rb O O O O Dy O Rb Dy Dy O O Dy O", "tags": "000101011001010100111011011100010111100000010000100101010111101011000101121212111112222212121112122222221121222112121211212212111121221211222111111111111111111111", "positions_angstrom": [[7.743, 0.365, 5.434], [9.655, 6.299, 8.053], [7.18, 1.645, 6.309], [8.579, 6.563, 11.073], [1.966, 5.513, 5.636], [2.68, 3.881, 9.55], [10.245, 7.582, 7.268], [2.517, 9.485, 10.211], [1.391, 0.038, 10.745], [6.762, 8.245, 5.24], [7.498, 1.3, 7.887], [9.692, 9.95, 9.638], [8.402, 5.485, 7.402], [3.282, 4.912, 14.177], [0.429, 5.288, 7.974], [2.212, 2.418, 15.868], [3.124, 0.401, 6.661], [3.268, 7.054, 7.398], [3.837, 6.966, 10.863], [3.291, 4.0, 11.04], [7.214, 5.872, 11.506], [9.973, 4.476, 5.683], [4.328, 9.242, 12.449], [5.689, 9.968, 12.925], [5.882, 6.712, 7.227], [9.758, 4.545, 12.97], [8.574, 8.222, 11.446], [7.152, 10.106, 10.033], [1.796, 0.036, 7.53], [5.55, 1.588, 6.11], [4.544, 6.226, 7.985], [2.52, 7.916, 10.618], [3.195, 3.532, 8.077], [9.124, 6.646, 9.526], [8.94, 2.033, 11.526], [2.167, 2.486, 14.259], [9.808, 2.948, 12.524], [1.057, 1.199, 8.425], [6.973, 10.341, 8.436], [4.412, 6.795, 5.1], [4.245, 4.676, 7.603], [9.366, 8.758, 5.248], [4.045, 2.17, 8.186], [4.717, 7.736, 11.976], [7.913, 9.271, 5.829], [8.308, 4.665, 6.005], [7.144, 5.593, 5.201], [2.264, 9.379, 8.576], [4.696, 3.262, 11.237], [2.872, 6.86, 5.821], [5.365, 10.351, 8.078], [4.684, 6.675, 9.516], [7.734, 9.245, 7.477], [3.898, 10.05, 10.993], [6.051, 6.814, 5.615], [9.887, 1.965, 10.207], [7.751, 3.126, 5.979], [8.585, 9.694, 10.814], [3.62, 2.827, 16.555], [0.637, 4.71, 13.812], [8.439, 4.635, 13.876], [1.903, 3.441, 7.065], [9.781, 5.741, 11.856], [0.908, 4.65, 6.542], [2.136, 3.528, 12.043], [2.103, 3.993, 13.604], [0.64, 10.018, 6.559], [0.274, 8.526, 6.068], [4.538, 0.976, 7.228], [0.263, 0.698, 9.751], [1.712, 7.989, 5.43], [8.752, 0.403, 11.933], [8.635, 7.889, 19.428], [2.097, 5.906, 21.815], [9.823, 2.476, 19.464], [10.07, 2.411, 21.609], [7.082, 1.046, 15.834], [2.098, 9.407, 21.818], [4.739, 2.44, 19.55], [4.584, 5.913, 19.458], [5.834, 2.431, 17.828], [9.754, 5.962, 19.466], [0.62, 9.346, 17.964], [3.564, 9.405, 23.216], [6.228, 0.662, 22.114], [7.343, 2.414, 21.816], [4.815, 5.912, 21.632], [6.228, 7.66, 22.114], [3.232, 9.391, 17.789], [4.858, 0.659, 23.588], [3.449, 7.65, 19.585], [7.674, 4.162, 23.632], [9.945, 9.391, 19.606], [5.944, 4.214, 19.928], [0.697, 4.292, 19.918], [7.34, 9.412, 21.819], [1.844, 0.848, 16.228], [3.563, 2.405, 23.216], [8.82, 2.411, 23.196], [10.112, 7.661, 23.563], [7.672, 0.664, 23.631], [10.069, 5.91, 21.609], [3.562, 5.906, 23.214], [4.815, 9.411, 21.633], [0.645, 5.976, 17.977], [1.876, 0.465, 18.28], [2.415, 7.655, 23.632], [8.861, 0.56, 19.48], [2.416, 4.156, 23.632], [4.859, 7.657, 23.589], [0.984, 0.656, 22.097], [5.768, 6.057, 17.781], [1.963, 7.636, 18.129], [0.983, 4.156, 22.094], [3.528, 0.815, 19.372], [2.415, 0.655, 23.637], [7.174, 7.588, 18.026], [8.82, 5.91, 23.196], [1.812, 4.283, 18.183], [3.45, 3.996, 19.41], [10.114, 4.157, 23.565], [0.708, 7.64, 19.958], [10.111, 0.66, 23.564], [4.859, 4.159, 23.59], [5.946, 7.612, 19.92], [4.816, 2.412, 21.633], [5.977, 0.691, 19.974], [5.726, 2.299, 13.608], [4.658, 9.41, 19.435], [2.071, 7.76, 16.1], [2.098, 2.404, 21.818], [3.223, 9.302, 15.531], [0.983, 7.657, 22.094], [8.819, 9.41, 23.196], [5.438, 2.247, 15.614], [7.342, 5.911, 21.817], [5.998, 9.38, 17.97], [8.467, 5.996, 17.819], [7.673, 7.66, 23.631], [6.228, 4.161, 22.115], [10.068, 9.41, 21.609], [5.896, 4.312, 15.388], [0.84, 0.455, 20.036], [8.724, 4.208, 19.728], [6.466, 4.355, 13.031], [3.445, 5.558, 11.449], [5.672, 1.389, 11.704], [4.582, 0.33, 15.572], [9.97, 6.79, 15.466], [3.183, 5.864, 17.772], [8.681, 2.512, 17.803], [4.783, 8.033, 15.426], [7.817, 8.46, 16.371], [6.384, 9.572, 15.155], [3.121, 9.331, 13.498], [9.604, 2.001, 15.223], [7.276, 4.207, 18.051], [7.252, 0.755, 18.048], [1.244, 3.645, 16.33], [1.058, 2.325, 18.404], [4.317, 5.864, 15.842], [7.459, 2.633, 11.449]]}, "notes_on_the_results": {"known_limit": "Where our DFT code holds a lanthanide's 4f shell in the core, it uses pslibrary's PAW files with an added f projector. That projector was set by agreement with VASP, so a repeat in VASP isn't wholly independent. "}, "run_times": ["melt and quench of 2 cells with the learned potential PET-MAD, 64 runs (162 atoms): 2,013 to 7,165 s each on 4 vCPUs (AMD EPYC, Intel Xeon).", "r²SCAN relaxation in our DFT code, 127 runs (162 atoms): 134 to 1,082 s each on 16 vCPUs (AMD EPYC, Intel Xeon).", "HSE06 single point in our DFT code, 4 runs (162 atoms): 441 to 840 s each on 16 vCPUs (AMD EPYC, Intel Xeon)."]}